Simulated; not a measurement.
{"material": "VNi₂ on H-terminated diamond(111)", "family": "contacts to diamond", "design": {"semiconductor": "diamond", "face": "(111)", "contact": "VNi2", "termination": "H"}, "name": "VNi₂ on H-terminated diamond(111)", "semiconductor": "diamond", "semiconductor_face": "(111)", "contact": "VNi2", "contact_structure": "relaxed from COD 1523674", "contact_space_group": "Immm", "spin": "none, so any magnetic order is left out", "terminating_element": "H", "segregated_element": null, "method": "Periodic cells of alternating semiconductor and contact, each with two interfaces and its own orientation of the contact, which takes the strain. The learned potential PET-MAD chose each cell's endings and arrangement. Our DFT code then relaxed all but the semiconductor's middle in r²SCAN (PAW, 480 eV). A barrier joins r²SCAN's Fermi level to the bulk's HSE06 band edges through the electrostatic potential in that middle, with spin–orbit coupling in the valence edge. It and the interface energy are means of the cell's two interfaces. The interface energy is against the bulk semiconductor and the strained contact, whose strain energy is the learned potential's, at the chemical potentials given, which are in the middle of any range that is left free, and against the pure element for any added atoms. That with no reservoir has each cell at the potentials that favour it least, of those that the two crystals allow. A relaxation has settled once its forces are under 0.12 eV/Å and the next step promises under 0.03 eV, or once they are under 0.35 eV/Å and two steps have gained under 0.03 eV.", "check_against_measurements": {"summary": "This method failed its comparison with measurements on such contacts. Against published hole barriers of 38 contacts on bare or terminated diamond, it was 0.62 eV off (root mean square), and 0.31 eV too high on average. The difference between two contacts or terminations was 0.66 eV off, which ties with the 0.67 eV of predicting none. Compounds and interface energies are unchecked. That comparison came before terminated faces were made to keep their order, and a rerun of most of those cases was no better. The calculated gap is 5.30 eV, against a measured 5.47 (as quoted by Baumann and Nemanich, Journal of Applied Physics 83, 2072, 1998). So these values are this method's, and aren't known to be a real contact's.", "properties": {}}, "notes": ["every interface is clean and at 0 K; the search lets the outer 3 to 4 Å of each crystal mix, which for a reactive metal can take up most or all of the contact, as that may be only 11 Å thick", "the search is short and can miss the lowest arrangement, and the barriers have no image lowering or band bending", "the k-mesh is shifted to leave out the zone's centre, so states at a band's very edge aren't sampled; a negative barrier means that the Fermi level lies in the band, and its size is rough", "VASP supplied the band edges' small steps from the k-mesh to the true extrema, and the spin–orbit shift", "each face has one terminating atom for each of its outer atoms, and the search favoured arrangements that keep that layer on it under the contact"], "electron_barrier_eV": 4.49, "hole_barrier_eV": 0.8, "hse06_band_gap_eV": 5.3, "interface_energy_J_per_m2": 1.5, "interface_energy_with_no_reservoir_J_per_m2": 1.5, "values_are": "means over the cells", "cells_without_a_result": 0, "barrier_standard_error_eV": 0.1, "barrier_standard_error_is": "from these cells' scatter", "chemical_potentials_against_the_elements_eV": {"C": 0.0, "V": -0.34, "Ni": -0.17}, "cells": [{"contact_face": "(110)", "contact_strains_percent": [0.7, 0.2], "area_angstrom2": 32.9, "formula": "C120H12Ni28V14", "electron_barrier_eV": 4.65, "hole_barrier_eV": 0.64, "interface_energy_J_per_m2": 1.4, "k_mesh": [6, 4, 1], "largest_force_eV_per_angstrom": 0.201, "relaxation_settled": true, "thickest_mixed_layer_angstrom": 0.0, "contact_atoms": 42, "contact_atoms_over_3.6_angstrom_from_the_semiconductors": 42, "structure_from_the_learned_potential": {"lattice_angstrom": [[0.0, 4.361, 0.0], [-7.553, 0.0, 0.0], [-2.536, -1.642, 37.985]], "species": ["Ni", "Ni", "Ni", "Ni", "V", "V", "V", "V", "Ni", "Ni", "Ni", "Ni", "H", "H", "H", "H", "H", "H", "C", "C", "C", "C", "C", "C", "C", "C", "C", "C", "C", "C", "C", "C", "C", "C", "C", "C", "C", "C", "C", "C", "C", "C", "C", "C", "C", "C", "C", "C", "C", "C", "C", "C", "C", "C", "C", "C", "C", "C", "C", "C", "C", "C", "C", "C", "C", "C", "C", "C", "C", "C", "C", "C", "C", "C", "C", "C", "C", "C", "C", "C", "C", "C", "C", "C", "C", "C", "C", "C", "C", "C", "C", "C", "C", "C", "C", "C", "C", "C", "C", "C", "C", "C", "C", "C", "C", "C", "C", "C", "C", "C", "C", "C", "C", "C", "C", "C", "C", "C", "C", "C", "C", "C", "C", "C", "C", "C", "C", "C", "C", "C", "C", "C", "C", "C", "C", "C", "C", "C", "H", "H", "H", "H", "H", "H", "Ni", "Ni", "Ni", "Ni", "V", "V", "V", "V", "Ni", "Ni", "Ni", "Ni", "V", "V", "Ni", "Ni", "Ni", "Ni", "V", "V", "Ni", "Ni", "Ni", "Ni", "V", "V", "Ni", "Ni", "Ni", "Ni"], "cartesian_positions_angstrom": [[0.003, 1.487, -15.931], [-3.774, 3.667, -15.931], [-5.03, 1.487, -15.93], [-1.253, 3.667, -15.93], [-2.514, 1.471, -15.911], [-6.291, 3.651, -15.911], [-6.291, 2.109, -13.968], [-2.514, 4.289, -13.968], [-3.773, 2.146, -13.936], [0.003, 4.327, -13.935], [-1.252, 2.146, -13.935], [-5.029, 4.327, -13.935], [-3.765, 2.176, -11.617], [-5.035, -0.009, -11.619], [-1.263, 2.169, -11.625], [-6.291, 2.188, -11.62], [-2.523, 4.364, -11.618], [-7.552, -0.007, -11.611], [-3.774, 2.178, -10.505], [-5.035, -0.004, -10.507], [-1.262, 2.175, -10.513], [-7.552, -0.003, -10.5], [-6.295, 2.179, -10.503], [-2.522, 0.003, -10.502], [-7.557, 2.901, -10.022], [-1.26, 0.724, -10.023], [-6.292, 0.724, -10.021], [-3.78, 0.726, -10.02], [-5.033, 2.904, -10.024], [-2.515, 2.908, -10.027], [-7.552, 2.901, -8.471], [-1.26, 0.724, -8.472], [-6.292, 0.721, -8.471], [-3.779, 0.727, -8.47], [-5.034, 2.906, -8.473], [-2.518, 2.905, -8.475], [-5.038, 1.453, -7.956], [-3.775, 3.632, -7.96], [-6.294, 3.628, -7.955], [-7.552, 1.447, -7.958], [-2.518, 1.452, -7.959], [-1.257, 3.63, -7.962], [-5.034, 1.447, -6.416], [-6.295, 3.628, -6.413], [-2.515, 1.447, -6.417], [-3.778, 3.632, -6.418], [-7.548, 1.455, -6.418], [-1.253, 3.63, -6.42], [-6.289, 2.175, -5.898], [-2.514, 4.354, -5.906], [-3.775, 2.176, -5.906], [-1.257, 2.176, -5.905], [-5.036, -0.005, -5.901], [-7.552, 0.002, -5.906], [-6.293, 2.181, -4.36], [-2.519, -0.001, -4.367], [-5.036, 4.363, -4.364], [-1.259, 2.177, -4.364], [-3.777, 2.18, -4.365], [0.003, 4.358, -4.367], [-3.776, 0.726, -3.852], [-5.034, 2.91, -3.852], [-1.257, 0.722, -3.853], [-2.517, 2.906, -3.853], [-6.295, 0.726, -3.85], [-7.554, 2.906, -3.852], [-3.777, 0.727, -2.313], [-5.036, 2.907, -2.313], [-1.259, 0.727, -2.313], [-2.518, 2.907, -2.313], [-6.294, 0.727, -2.313], [-7.553, 2.907, -2.313], [-2.518, 1.454, -1.799], [-3.777, 3.634, -1.799], [0.0, 1.454, -1.799], [-1.259, 3.634, -1.799], [-5.036, 1.454, -1.799], [-6.294, 3.634, -1.799], [-2.518, 1.454, -0.257], [-3.777, 3.634, -0.257], [0.0, 1.454, -0.257], [-1.259, 3.634, -0.257], [-5.036, 1.454, -0.257], [-6.294, 3.634, -0.257], [-1.259, 2.18, 0.257], [-2.518, 4.361, 0.257], [-6.294, 2.18, 0.257], [0.0, 4.361, 0.257], [-3.777, 2.18, 0.257], [-5.036, 4.361, 0.257], [-1.259, 2.18, 1.799], [-2.518, 4.361, 1.799], [-6.294, 2.18, 1.799], [0.0, 4.361, 1.799], [-3.777, 2.18, 1.799], [-5.036, 4.361, 1.799], [0.0, 2.907, 2.313], [-1.259, 0.727, 2.313], [-5.036, 2.907, 2.313], [-6.294, 0.727, 2.313], [-2.518, 2.907, 2.313], [-3.777, 0.727, 2.313], [-0.001, 2.909, 3.852], [-1.258, 0.73, 3.852], [-5.036, 2.908, 3.852], [-6.294, 0.723, 3.853], [-2.517, 2.905, 3.851], [-3.776, 0.727, 3.852], [-5.036, 1.454, 4.364], [0.003, 1.455, 4.366], [-1.261, 3.636, 4.366], [-2.517, 1.453, 4.37], [-3.775, 3.633, 4.366], [-6.295, 3.631, 4.371], [-5.035, 1.454, 5.904], [-0.002, 1.458, 5.907], [-1.258, 3.64, 5.908], [-2.517, 1.456, 5.911], [-3.78, 3.635, 5.907], [-6.294, 3.633, 5.911], [-6.294, 2.178, 6.419], [0.002, 0.005, 6.42], [-5.038, 0.003, 6.422], [-1.258, 2.185, 6.419], [-2.521, 0.001, 6.42], [-3.778, 2.18, 6.42], [-6.292, 2.182, 7.969], [-5.037, 0.0, 7.971], [-7.548, 0.002, 7.97], [-2.518, -0.001, 7.969], [-3.777, 2.179, 7.968], [-1.258, 2.182, 7.968], [-5.034, 2.908, 8.45], [-1.258, 0.726, 8.44], [-2.519, 2.906, 8.45], [-7.552, 2.909, 8.445], [-6.292, 0.73, 8.452], [-3.777, 0.725, 8.447], [-2.522, 2.912, 9.562], [-7.551, 2.912, 9.557], [-5.037, 2.905, 9.567], [-1.249, 0.721, 9.558], [-3.778, 0.726, 9.56], [-6.293, 0.737, 9.564], [-3.786, 0.779, 11.901], [-0.009, 2.96, 11.901], [-2.531, 2.959, 11.902], [-6.308, 0.779, 11.902], [-1.271, 0.819, 11.929], [-5.048, 3.0, 11.93], [-5.049, 1.455, 13.873], [-1.272, 3.636, 13.873], [-3.789, 3.621, 13.896], [-0.012, 1.441, 13.896], [-2.531, 1.44, 13.897], [-6.308, 3.62, 13.897], [-1.273, 2.172, 15.922], [-5.05, -0.008, 15.922], [-3.786, 2.153, 15.94], [-0.009, -0.027, 15.94], [-6.313, 2.153, 15.94], [-2.536, -0.027, 15.94], [-1.273, 0.641, 17.974], [-5.05, 2.821, 17.974], [-3.788, 0.641, 17.975], [-0.012, 2.822, 17.975], [-6.31, 0.641, 17.975], [-2.534, 2.822, 17.975], [-1.274, 3.471, 20.026], [-5.05, 1.29, 20.026], [-3.786, 3.491, 20.01], [-0.01, 1.31, 20.01], [-6.313, 3.491, 20.01], [-2.537, 1.31, 20.01]]}, "structure_relaxed_in_r2scan": {"lattice_angstrom": [[0.0, 4.361, 0.0], [-7.553, 0.0, 0.0], [-2.54, -1.611, 38.471]], "species": ["Ni", "Ni", "Ni", "Ni", "V", "V", "V", "V", "Ni", "Ni", "Ni", "Ni", "H", "H", "H", "H", "H", "H", "C", "C", "C", "C", "C", "C", "C", "C", "C", "C", "C", "C", "C", "C", "C", "C", "C", "C", "C", "C", "C", "C", "C", "C", "C", "C", "C", "C", "C", "C", "C", "C", "C", "C", "C", "C", "C", "C", "C", "C", "C", "C", "C", "C", "C", "C", "C", "C", "C", "C", "C", "C", "C", "C", "C", "C", "C", "C", "C", "C", "C", "C", "C", "C", "C", "C", "C", "C", "C", "C", "C", "C", "C", "C", "C", "C", "C", "C", "C", "C", "C", "C", "C", "C", "C", "C", "C", "C", "C", "C", "C", "C", "C", "C", "C", "C", "C", "C", "C", "C", "C", "C", "C", "C", "C", "C", "C", "C", "C", "C", "C", "C", "C", "C", "C", "C", "C", "C", "C", "C", "H", "H", "H", "H", "H", "H", "Ni", "Ni", "Ni", "Ni", "V", "V", "V", "V", "Ni", "Ni", "Ni", "Ni", "V", "V", "Ni", "Ni", "Ni", "Ni", "V", "V", "Ni", "Ni", "Ni", "Ni", "V", "V", "Ni", "Ni", "Ni", "Ni"], "cartesian_positions_angstrom": [[0.016, 1.565, -16.245], [-3.76, 3.745, -16.245], [-5.036, 1.564, -16.245], [-1.259, 3.745, -16.245], [-2.51, 1.55, -16.225], [-6.286, 3.731, -16.225], [-6.287, 2.042, -14.245], [-2.51, 4.223, -14.245], [-3.761, 2.12, -14.26], [0.015, 4.3, -14.26], [-1.259, 2.12, -14.259], [-5.035, 4.3, -14.259], [-3.776, 2.18, -11.622], [-5.04, 0.0, -11.626], [-1.26, 2.179, -11.624], [-6.298, 2.184, -11.623], [-2.517, 4.366, -11.625], [-7.552, -0.001, -11.625], [-3.777, 2.178, -10.515], [-5.035, -0.004, -10.519], [-1.26, 2.177, -10.517], [-7.554, -0.003, -10.518], [-6.294, 2.177, -10.511], [-2.519, -0.003, -10.513], [-7.556, 2.905, -10.03], [-1.258, 0.724, -10.032], [-6.294, 0.721, -10.031], [-3.779, 0.724, -10.029], [-5.035, 2.905, -10.028], [-2.517, 2.904, -10.029], [-7.556, 2.904, -8.477], [-1.262, 0.728, -8.479], [-6.292, 0.724, -8.478], [-3.779, 0.722, -8.478], [-5.035, 2.906, -8.476], [-2.519, 2.904, -8.477], [-5.035, 1.453, -7.966], [-3.776, 3.632, -7.963], [-6.295, 3.631, -7.965], [-7.551, 1.449, -7.964], [-2.523, 1.451, -7.965], [-1.262, 3.635, -7.964], [-5.036, 1.452, -6.424], [-6.295, 3.632, -6.421], [-2.519, 1.452, -6.422], [-3.776, 3.632, -6.422], [-7.553, 1.452, -6.42], [-1.261, 3.633, -6.419], [-6.294, 2.179, -5.909], [-2.52, 4.36, -5.909], [-3.778, 2.178, -5.911], [-1.26, 2.178, -5.909], [-5.035, -0.001, -5.913], [-7.553, -0.002, -5.91], [-6.296, 2.179, -4.367], [-2.518, 0.0, -4.368], [-5.036, 4.36, -4.372], [-1.258, 2.178, -4.367], [-3.777, 2.18, -4.369], [-0.001, 4.36, -4.369], [-3.778, 0.726, -3.856], [-5.036, 2.908, -3.856], [-1.258, 0.724, -3.855], [-2.517, 2.908, -3.856], [-6.295, 0.724, -3.856], [-7.554, 2.908, -3.855], [-3.777, 0.727, -2.313], [-5.036, 2.907, -2.313], [-1.259, 0.727, -2.313], [-2.518, 2.907, -2.313], [-6.294, 0.727, -2.313], [-7.553, 2.907, -2.313], [-2.518, 1.454, -1.799], [-3.777, 3.634, -1.799], [0.0, 1.454, -1.799], [-1.259, 3.634, -1.799], [-5.036, 1.454, -1.799], [-6.294, 3.634, -1.799], [-2.518, 1.454, -0.257], [-3.777, 3.634, -0.257], [0.0, 1.454, -0.257], [-1.259, 3.634, -0.257], [-5.036, 1.454, -0.257], [-6.294, 3.634, -0.257], [-1.259, 2.18, 0.257], [-2.518, 4.361, 0.257], [-6.294, 2.18, 0.257], [0.0, 4.361, 0.257], [-3.777, 2.18, 0.257], [-5.036, 4.361, 0.257], [-1.259, 2.18, 1.799], [-2.518, 4.361, 1.799], [-6.294, 2.18, 1.799], [0.0, 4.361, 1.799], [-3.777, 2.18, 1.799], [-5.036, 4.361, 1.799], [0.0, 2.907, 2.313], [-1.259, 0.727, 2.313], [-5.036, 2.907, 2.313], [-6.294, 0.727, 2.313], [-2.518, 2.907, 2.313], [-3.777, 0.727, 2.313], [0.004, 2.902, 3.854], [-1.258, 0.723, 3.854], [-5.035, 2.901, 3.854], [-6.292, 0.722, 3.853], [-2.518, 2.902, 3.854], [-3.777, 0.723, 3.853], [-5.035, 1.448, 4.37], [0.003, 1.448, 4.367], [-1.257, 3.629, 4.366], [-2.518, 1.448, 4.366], [-3.776, 3.631, 4.369], [-6.292, 3.631, 4.37], [-5.034, 1.45, 5.912], [0.001, 1.449, 5.91], [-1.258, 3.628, 5.91], [-2.518, 1.45, 5.909], [-3.776, 3.633, 5.913], [-6.292, 3.632, 5.913], [-6.294, 2.178, 6.42], [-0.001, -0.004, 6.42], [-5.035, -0.003, 6.424], [-1.258, 2.174, 6.42], [-2.515, -0.003, 6.421], [-3.776, 2.179, 6.421], [-6.295, 2.175, 7.972], [-5.033, -0.005, 7.974], [-7.553, -0.006, 7.972], [-2.516, -0.005, 7.972], [-3.773, 2.177, 7.973], [-1.258, 2.176, 7.97], [-5.035, 2.901, 8.45], [-1.258, 0.723, 8.456], [-2.515, 2.902, 8.461], [-7.553, 2.901, 8.46], [-6.294, 0.721, 8.458], [-3.774, 0.723, 8.46], [-2.514, 2.899, 9.569], [-7.55, 2.898, 9.567], [-5.034, 2.892, 9.562], [-1.257, 0.713, 9.568], [-3.774, 0.718, 9.567], [-6.293, 0.716, 9.565], [-3.796, 0.801, 12.101], [-0.02, 2.981, 12.101], [-2.524, 2.981, 12.1], [-6.301, 0.801, 12.1], [-1.272, 0.876, 12.092], [-5.049, 3.056, 12.092], [-5.049, 1.38, 14.064], [-1.273, 3.56, 14.064], [-3.797, 3.546, 14.084], [-0.02, 1.365, 14.084], [-2.525, 1.365, 14.084], [-6.301, 3.546, 14.084], [-1.273, 2.09, 16.138], [-5.049, -0.09, 16.138], [-3.78, 2.087, 16.121], [-0.003, -0.094, 16.121], [-6.319, 2.087, 16.121], [-2.543, -0.094, 16.122], [-1.273, 0.663, 18.154], [-5.05, 2.843, 18.154], [-3.779, 0.663, 18.153], [-0.002, 2.843, 18.153], [-6.32, 0.663, 18.153], [-2.544, 2.843, 18.153], [-1.273, 3.595, 20.168], [-5.05, 1.414, 20.168], [-3.78, 3.598, 20.186], [-0.003, 1.418, 20.186], [-6.319, 3.598, 20.186], [-2.543, 1.418, 20.186]]}}, {"contact_face": "(110)", "contact_strains_percent": [0.7, 0.2], "area_angstrom2": 32.9, "formula": "C120H12Ni28V14", "electron_barrier_eV": 4.66, "hole_barrier_eV": 0.63, "interface_energy_J_per_m2": 1.38, "k_mesh": [6, 4, 1], "largest_force_eV_per_angstrom": 0.302, "relaxation_settled": true, "thickest_mixed_layer_angstrom": 0.0, "contact_atoms": 42, "contact_atoms_over_3.6_angstrom_from_the_semiconductors": 42, "structure_from_the_learned_potential": {"lattice_angstrom": [[0.0, 4.361, 0.0], [-7.553, 0.0, 0.0], [-0.024, -1.302, 37.986]], "species": ["Ni", "Ni", "Ni", "Ni", "V", "V", "V", "V", "Ni", "Ni", "Ni", "Ni", "H", "H", "H", "H", "H", "H", "C", "C", "C", "C", "C", "C", "C", "C", "C", "C", "C", "C", "C", "C", "C", "C", "C", "C", "C", "C", "C", "C", "C", "C", "C", "C", "C", "C", "C", "C", "C", "C", "C", "C", "C", "C", "C", "C", "C", "C", "C", "C", "C", "C", "C", "C", "C", "C", "C", "C", "C", "C", "C", "C", "C", "C", "C", "C", "C", "C", "C", "C", "C", "C", "C", "C", "C", "C", "C", "C", "C", "C", "C", "C", "C", "C", "C", "C", "C", "C", "C", "C", "C", "C", "C", "C", "C", "C", "C", "C", "C", "C", "C", "C", "C", "C", "C", "C", "C", "C", "C", "C", "C", "C", "C", "C", "C", "C", "C", "C", "C", "C", "C", "C", "C", "C", "C", "C", "C", "C", "H", "H", "H", "H", "H", "H", "Ni", "Ni", "Ni", "Ni", "V", "V", "V", "V", "Ni", "Ni", "Ni", "Ni", "Ni", "Ni", "Ni", "Ni", "V", "V", "Ni", "Ni", "Ni", "Ni", "V", "V", "Ni", "Ni", "Ni", "Ni", "V", "V"], "cartesian_positions_angstrom": [[-5.031, 2.895, -15.931], [-1.254, 0.715, -15.931], [-2.511, 2.896, -15.931], [-6.288, 0.715, -15.931], [0.006, 2.909, -15.911], [-3.771, 0.729, -15.911], [-3.772, 2.279, -13.966], [0.004, 0.099, -13.966], [-1.254, 2.24, -13.936], [-5.031, 0.059, -13.936], [-2.511, 0.059, -13.936], [-6.287, 2.24, -13.936], [-7.557, 0.003, -11.614], [-1.254, 2.185, -11.619], [-3.778, 2.176, -11.618], [-2.515, 0.001, -11.62], [-5.034, 4.365, -11.615], [-6.295, 2.18, -11.618], [-1.26, 2.179, -10.507], [-2.52, -0.004, -10.507], [-6.299, 2.176, -10.506], [-5.036, 4.362, -10.504], [-3.783, 2.179, -10.5], [-7.559, 0.0, -10.496], [-2.519, 2.902, -10.021], [-3.777, 0.724, -10.018], [-5.043, 2.908, -10.02], [-1.266, 0.727, -10.021], [-6.297, 0.723, -10.02], [-7.556, 2.905, -10.022], [-5.034, 2.911, -8.472], [-3.779, 0.727, -8.47], [-2.519, 2.905, -8.472], [-1.26, 0.73, -8.473], [-6.294, 0.73, -8.471], [-7.555, 2.907, -8.475], [-5.036, 1.457, -7.957], [-1.261, 3.636, -7.958], [-7.554, 1.454, -7.957], [-6.297, 3.636, -7.959], [-2.52, 1.452, -7.958], [-3.775, 3.635, -7.955], [-5.04, 1.451, -6.416], [-6.3, 3.634, -6.417], [-1.266, 3.632, -6.416], [-7.558, 1.451, -6.416], [-2.521, 1.455, -6.418], [-3.78, 3.631, -6.414], [-0.007, -0.003, -5.902], [-3.781, 2.177, -5.901], [-6.299, 2.179, -5.905], [-5.04, -0.003, -5.905], [-2.524, 0.003, -5.905], [-1.263, 2.179, -5.904], [0.001, 4.364, -4.362], [-3.775, 2.185, -4.361], [-6.295, 2.18, -4.365], [-5.032, 4.362, -4.364], [-2.518, 0.001, -4.365], [-1.256, 2.18, -4.363], [-3.775, 0.731, -3.852], [-5.037, 2.908, -3.852], [-1.26, 0.727, -3.852], [-2.514, 2.909, -3.853], [-6.291, 0.727, -3.852], [-7.552, 2.91, -3.853], [-3.777, 0.727, -2.313], [-5.036, 2.907, -2.313], [-1.259, 0.727, -2.313], [-2.518, 2.907, -2.313], [-6.294, 0.727, -2.313], [-7.553, 2.907, -2.313], [-2.518, 1.454, -1.799], [-3.777, 3.634, -1.799], [0.0, 1.454, -1.799], [-1.259, 3.634, -1.799], [-5.036, 1.454, -1.799], [-6.294, 3.634, -1.799], [-2.518, 1.454, -0.257], [-3.777, 3.634, -0.257], [0.0, 1.454, -0.257], [-1.259, 3.634, -0.257], [-5.036, 1.454, -0.257], [-6.294, 3.634, -0.257], [-1.259, 2.18, 0.257], [-2.518, 4.361, 0.257], [-6.294, 2.18, 0.257], [0.0, 4.361, 0.257], [-3.777, 2.18, 0.257], [-5.036, 4.361, 0.257], [-1.259, 2.18, 1.799], [-2.518, 4.361, 1.799], [-6.294, 2.18, 1.799], [0.0, 4.361, 1.799], [-3.777, 2.18, 1.799], [-5.036, 4.361, 1.799], [0.0, 2.907, 2.313], [-1.259, 0.727, 2.313], [-5.036, 2.907, 2.313], [-6.294, 0.727, 2.313], [-2.518, 2.907, 2.313], [-3.777, 0.727, 2.313], [-0.002, 2.91, 3.853], [-1.26, 0.728, 3.851], [-5.036, 2.911, 3.854], [-6.292, 0.726, 3.852], [-2.519, 2.908, 3.854], [-3.776, 0.727, 3.854], [-5.035, 1.457, 4.365], [-7.552, 1.455, 4.365], [-3.777, 3.634, 4.369], [-2.518, 1.454, 4.368], [-1.261, 3.635, 4.369], [-6.296, 3.635, 4.367], [-5.035, 1.45, 5.906], [-3.775, 3.636, 5.91], [0.0, 1.452, 5.907], [-2.517, 1.452, 5.908], [-1.259, 3.636, 5.911], [-6.293, 3.636, 5.908], [-3.777, 2.182, 6.422], [-1.258, 2.182, 6.425], [-2.517, -0.001, 6.424], [-5.034, -0.003, 6.422], [-6.293, 2.181, 6.423], [0.001, 4.358, 6.423], [-1.257, 2.184, 7.974], [-7.552, -0.0, 7.972], [-3.778, 2.184, 7.973], [-2.518, -0.003, 7.973], [-6.291, 2.181, 7.971], [-5.034, 4.359, 7.97], [-7.55, 2.906, 8.445], [-3.776, 0.729, 8.45], [-1.259, 0.729, 8.452], [-5.035, 2.909, 8.45], [-2.517, 2.905, 8.447], [-6.291, 0.726, 8.451], [-1.256, 0.731, 9.564], [-7.542, 2.907, 9.56], [-3.768, 0.734, 9.566], [-5.025, 2.912, 9.561], [-6.287, 0.724, 9.563], [-2.514, 2.907, 9.558], [-6.308, 0.663, 11.901], [-2.531, 2.844, 11.901], [-1.278, 0.663, 11.902], [-5.054, 2.844, 11.902], [-0.017, 2.805, 11.932], [-3.794, 0.624, 11.933], [-3.794, 2.163, 13.873], [-0.018, 4.344, 13.873], [-6.311, 2.18, 13.896], [-2.534, 4.361, 13.896], [-1.278, 2.181, 13.898], [-5.055, 4.361, 13.899], [-2.532, 1.467, 15.94], [-6.309, 3.647, 15.94], [-5.059, 1.466, 15.94], [-1.282, 3.647, 15.94], [-0.019, 1.446, 15.923], [-3.795, 3.626, 15.923], [-2.535, 2.98, 17.974], [-6.311, 0.799, 17.974], [-5.057, 2.979, 17.975], [-1.28, 0.799, 17.975], [-0.019, 2.979, 17.977], [-3.796, 0.799, 17.977], [-2.532, 4.49, 20.01], [-6.309, 2.309, 20.01], [-5.06, 4.489, 20.01], [-1.283, 2.308, 20.01], [-0.019, 4.508, 20.028], [-3.796, 2.327, 20.028]]}, "structure_relaxed_in_r2scan": {"lattice_angstrom": [[0.0, 4.361, 0.0], [-7.553, 0.0, 0.0], [-0.027, -1.323, 38.505]], "species": ["Ni", "Ni", "Ni", "Ni", "V", "V", "V", "V", "Ni", "Ni", "Ni", "Ni", "H", "H", "H", "H", "H", "H", "C", "C", "C", "C", "C", "C", "C", "C", "C", "C", "C", "C", "C", "C", "C", "C", "C", "C", "C", "C", "C", "C", "C", "C", "C", "C", "C", "C", "C", "C", "C", "C", "C", "C", "C", "C", "C", "C", "C", "C", "C", "C", "C", "C", "C", "C", "C", "C", "C", "C", "C", "C", "C", "C", "C", "C", "C", "C", "C", "C", "C", "C", "C", "C", "C", "C", "C", "C", "C", "C", "C", "C", "C", "C", "C", "C", "C", "C", "C", "C", "C", "C", "C", "C", "C", "C", "C", "C", "C", "C", "C", "C", "C", "C", "C", "C", "C", "C", "C", "C", "C", "C", "C", "C", "C", "C", "C", "C", "C", "C", "C", "C", "C", "C", "C", "C", "C", "C", "C", "C", "H", "H", "H", "H", "H", "H", "Ni", "Ni", "Ni", "Ni", "V", "V", "V", "V", "Ni", "Ni", "Ni", "Ni", "Ni", "Ni", "Ni", "Ni", "V", "V", "Ni", "Ni", "Ni", "Ni", "V", "V", "Ni", "Ni", "Ni", "Ni", "V", "V"], "cartesian_positions_angstrom": [[-5.014, 2.822, -16.279], [-1.238, 0.641, -16.279], [-2.513, 2.822, -16.279], [-6.29, 0.641, -16.279], [0.013, 2.836, -16.259], [-3.764, 0.655, -16.259], [-3.764, 2.343, -14.278], [0.013, 0.163, -14.278], [-1.239, 2.266, -14.294], [-5.016, 0.086, -14.294], [-2.512, 0.085, -14.294], [-6.289, 2.266, -14.294], [-7.552, -0.004, -11.621], [-1.258, 2.186, -11.619], [-3.773, 2.18, -11.621], [-2.509, -0.0, -11.618], [-5.034, 4.365, -11.617], [-6.286, 2.183, -11.616], [-1.256, 2.182, -10.512], [-2.513, 0.0, -10.512], [-6.292, 2.183, -10.509], [-5.036, 4.362, -10.51], [-3.774, 2.185, -10.507], [-7.55, 0.001, -10.508], [-2.513, 2.909, -10.029], [-3.774, 0.728, -10.024], [-5.035, 2.909, -10.026], [-1.257, 0.729, -10.026], [-6.293, 0.731, -10.024], [-7.551, 2.909, -10.028], [-5.035, 2.91, -8.475], [-3.779, 0.729, -8.47], [-2.517, 2.904, -8.477], [-1.258, 0.729, -8.473], [-6.297, 0.726, -8.472], [-7.554, 2.909, -8.478], [-5.039, 1.457, -7.965], [-1.26, 3.635, -7.967], [-7.553, 1.457, -7.962], [-6.296, 3.632, -7.968], [-2.519, 1.454, -7.964], [-3.775, 3.633, -7.965], [-5.031, 1.458, -6.421], [-6.292, 3.636, -6.425], [-1.254, 3.638, -6.423], [-7.55, 1.456, -6.422], [-2.513, 1.457, -6.42], [-3.771, 3.637, -6.422], [0.005, 0.005, -5.912], [-3.773, 2.185, -5.91], [-6.292, 2.183, -5.912], [-5.032, 0.002, -5.912], [-2.513, 0.002, -5.909], [-1.252, 2.185, -5.908], [-0.001, 4.361, -4.369], [-3.776, 2.18, -4.367], [-6.296, 2.182, -4.369], [-5.036, 4.36, -4.367], [-2.518, -0.002, -4.366], [-1.258, 2.181, -4.366], [-3.777, 0.725, -3.855], [-5.036, 2.906, -3.855], [-1.259, 0.727, -3.855], [-2.516, 2.905, -3.853], [-6.295, 0.727, -3.856], [-7.555, 2.908, -3.854], [-3.777, 0.727, -2.313], [-5.036, 2.907, -2.313], [-1.259, 0.727, -2.313], [-2.518, 2.907, -2.313], [-6.294, 0.727, -2.313], [-7.553, 2.907, -2.313], [-2.518, 1.454, -1.799], [-3.777, 3.634, -1.799], [0.0, 1.454, -1.799], [-1.259, 3.634, -1.799], [-5.036, 1.454, -1.799], [-6.294, 3.634, -1.799], [-2.518, 1.454, -0.257], [-3.777, 3.634, -0.257], [0.0, 1.454, -0.257], [-1.259, 3.634, -0.257], [-5.036, 1.454, -0.257], [-6.294, 3.634, -0.257], [-1.259, 2.18, 0.257], [-2.518, 4.361, 0.257], [-6.294, 2.18, 0.257], [0.0, 4.361, 0.257], [-3.777, 2.18, 0.257], [-5.036, 4.361, 0.257], [-1.259, 2.18, 1.799], [-2.518, 4.361, 1.799], [-6.294, 2.18, 1.799], [0.0, 4.361, 1.799], [-3.777, 2.18, 1.799], [-5.036, 4.361, 1.799], [0.0, 2.907, 2.313], [-1.259, 0.727, 2.313], [-5.036, 2.907, 2.313], [-6.294, 0.727, 2.313], [-2.518, 2.907, 2.313], [-3.777, 0.727, 2.313], [0.002, 2.904, 3.852], [-1.257, 0.72, 3.855], [-5.035, 2.902, 3.848], [-6.291, 0.719, 3.855], [-2.518, 2.904, 3.85], [-3.776, 0.719, 3.858], [-5.034, 1.451, 4.368], [-7.551, 1.449, 4.366], [-3.777, 3.624, 4.37], [-2.515, 1.451, 4.367], [-1.258, 3.628, 4.367], [-6.291, 3.627, 4.37], [-5.034, 1.454, 5.911], [-3.777, 3.63, 5.909], [-0.001, 1.451, 5.911], [-2.516, 1.449, 5.912], [-1.257, 3.628, 5.908], [-6.291, 3.629, 5.909], [-3.774, 2.178, 6.418], [-1.259, 2.177, 6.418], [-2.517, -0.005, 6.418], [-5.035, -0.002, 6.418], [-6.295, 2.178, 6.419], [0.003, 4.356, 6.416], [-1.262, 2.175, 7.969], [-7.557, -0.004, 7.967], [-3.78, 2.173, 7.97], [-2.522, 0.0, 7.968], [-6.3, 2.176, 7.97], [-5.035, 4.359, 7.969], [-7.558, 2.905, 8.451], [-3.779, 0.724, 8.45], [-1.262, 0.722, 8.451], [-5.039, 2.904, 8.453], [-2.521, 2.906, 8.456], [-6.296, 0.722, 8.449], [-1.258, 0.73, 9.557], [-7.555, 2.907, 9.561], [-3.775, 0.738, 9.56], [-5.034, 2.904, 9.56], [-6.295, 0.73, 9.555], [-2.517, 2.904, 9.563], [-6.314, 0.648, 12.099], [-2.538, 2.828, 12.099], [-1.265, 0.648, 12.099], [-5.042, 2.828, 12.099], [-0.013, 2.752, 12.09], [-3.79, 0.572, 12.09], [-3.79, 2.253, 14.063], [-0.014, 4.433, 14.063], [-6.315, 2.267, 14.083], [-2.538, 4.448, 14.083], [-1.265, 2.267, 14.083], [-5.042, 4.447, 14.083], [-2.521, 1.546, 16.121], [-6.297, 3.727, 16.121], [-5.06, 1.546, 16.121], [-1.284, 3.727, 16.121], [-0.014, 1.543, 16.137], [-3.79, 3.723, 16.137], [-2.52, 2.97, 18.152], [-6.296, 0.79, 18.152], [-5.062, 2.97, 18.152], [-1.285, 0.79, 18.152], [-0.014, 2.97, 18.153], [-3.791, 0.79, 18.153], [-2.521, 4.395, 20.185], [-6.298, 2.215, 20.185], [-5.06, 4.395, 20.185], [-1.284, 2.215, 20.185], [-0.014, 4.399, 20.168], [-3.791, 2.218, 20.168]]}}, {"contact_face": "(013)", "contact_strains_percent": [0.7, 0.6], "area_angstrom2": 32.9, "formula": "C120H12Ni28V14", "electron_barrier_eV": 4.35, "hole_barrier_eV": 0.95, "interface_energy_J_per_m2": 1.61, "k_mesh": [6, 4, 1], "largest_force_eV_per_angstrom": 0.231, "relaxation_settled": true, "thickest_mixed_layer_angstrom": 0.0, "contact_atoms": 42, "contact_atoms_over_3.6_angstrom_from_the_semiconductors": 34, "structure_from_the_learned_potential": {"lattice_angstrom": [[-5.035, 0.0, 0.0], [1.259, -6.541, 0.0], [-1.279, 0.669, 37.806]], "species": ["Ni", "Ni", "Ni", "Ni", "V", "V", "V", "V", "Ni", "Ni", "Ni", "Ni", "H", "H", "H", "H", "H", "H", "C", "C", "C", "C", "C", "C", "C", "C", "C", "C", "C", "C", "C", "C", "C", "C", "C", "C", "C", "C", "C", "C", "C", "C", "C", "C", "C", "C", "C", "C", "C", "C", "C", "C", "C", "C", "C", "C", "C", "C", "C", "C", "C", "C", "C", "C", "C", "C", "C", "C", "C", "C", "C", "C", "C", "C", "C", "C", "C", "C", "C", "C", "C", "C", "C", "C", "C", "C", "C", "C", "C", "C", "C", "C", "C", "C", "C", "C", "C", "C", "C", "C", "C", "C", "C", "C", "C", "C", "C", "C", "C", "C", "C", "C", "C", "C", "C", "C", "C", "C", "C", "C", "C", "C", "C", "C", "C", "C", "C", "C", "C", "C", "C", "C", "C", "C", "C", "C", "C", "C", "H", "H", "H", "H", "H", "H", "Ni", "Ni", "Ni", "Ni", "V", "V", "V", "V", "Ni", "Ni", "Ni", "Ni", "Ni", "Ni", "V", "V", "Ni", "Ni", "Ni", "Ni", "V", "V", "Ni", "Ni", "Ni", "Ni", "V", "V", "Ni", "Ni"], "cartesian_positions_angstrom": [[-1.25, -5.072, -15.899], [-3.768, -5.072, -15.899], [-2.509, -2.912, -15.842], [0.008, -2.912, -15.842], [-1.252, -0.729, -15.826], [-3.77, -0.729, -15.826], [-2.511, -4.357, -13.957], [0.007, -4.357, -13.957], [-3.769, -2.158, -13.827], [-1.252, -2.158, -13.827], [1.265, -6.519, -13.818], [-1.253, -6.519, -13.818], [-1.259, -2.173, -11.614], [-2.515, -4.37, -11.62], [-3.777, -2.178, -11.611], [0.012, -4.364, -11.62], [-2.518, -0.012, -11.617], [0.003, -0.013, -11.611], [-1.258, -2.18, -10.498], [-3.779, -2.181, -10.495], [-1.26, -6.547, -10.501], [0.001, -0.011, -10.496], [-2.521, -4.367, -10.5], [-0.0, -4.368, -10.5], [-2.52, -5.82, -10.018], [-3.778, -3.635, -10.022], [0.002, -5.824, -10.017], [-0.001, -1.46, -10.012], [-2.519, -1.459, -10.014], [-1.262, -3.637, -10.025], [-0.002, -5.822, -8.465], [0.002, -1.456, -8.466], [-2.521, -5.822, -8.464], [-3.777, -3.642, -8.466], [-2.517, -1.458, -8.466], [-1.26, -3.638, -8.471], [-3.774, -0.735, -7.958], [-2.518, -2.909, -7.957], [-1.259, -0.736, -7.956], [-0.001, -2.91, -7.955], [-3.78, -5.095, -7.955], [-1.261, -5.092, -7.955], [-2.519, -2.909, -6.414], [-3.775, -0.732, -6.418], [-3.781, -5.088, -6.415], [-1.26, -0.73, -6.416], [-0.002, -2.908, -6.414], [-1.261, -5.091, -6.414], [-0.004, -4.362, -5.901], [-2.518, -0.002, -5.904], [-2.52, -4.365, -5.903], [-3.779, -2.186, -5.899], [-1.259, -2.182, -5.899], [-5.034, -0.004, -5.902], [0.002, -4.363, -4.363], [-1.261, -6.548, -4.365], [-2.514, -4.362, -4.365], [-1.258, -2.181, -4.359], [-3.778, -2.184, -4.36], [-3.775, -6.546, -4.364], [0.002, -1.456, -3.851], [0.001, -5.818, -3.854], [-2.52, -1.46, -3.85], [-2.518, -5.815, -3.85], [-3.774, -3.638, -3.852], [-1.255, -3.636, -3.852], [0.0, -1.454, -2.313], [0.0, -5.814, -2.313], [-2.518, -1.454, -2.313], [-2.518, -5.814, -2.313], [-3.777, -3.634, -2.313], [-1.259, -3.634, -2.313], [-3.777, -0.727, -1.799], [-3.777, -5.088, -1.799], [-1.259, -0.727, -1.799], [-1.259, -5.088, -1.799], [-2.518, -2.907, -1.799], [0.0, -2.907, -1.799], [-3.777, -0.727, -0.257], [-3.777, -5.088, -0.257], [-1.259, -0.727, -0.257], [-1.259, -5.088, -0.257], [-2.518, -2.907, -0.257], [0.0, -2.907, -0.257], [-2.518, 0.0, 0.257], [-2.518, -4.361, 0.257], [0.0, 0.0, 0.257], [0.0, -4.361, 0.257], [-1.259, -2.18, 0.257], [-3.777, -2.18, 0.257], [-2.518, 0.0, 1.799], [-2.518, -4.361, 1.799], [0.0, 0.0, 1.799], [0.0, -4.361, 1.799], [-1.259, -2.18, 1.799], [-3.777, -2.18, 1.799], [0.0, -5.814, 2.313], [-1.259, -3.634, 2.313], [-2.518, -5.814, 2.313], [-3.777, -3.634, 2.313], [0.0, -1.454, 2.313], [-2.518, -1.454, 2.313], [-0.004, -5.816, 3.851], [-1.261, -3.634, 3.85], [-2.52, -5.816, 3.851], [-3.779, -3.634, 3.851], [-0.002, -1.456, 3.851], [-2.519, -1.455, 3.853], [-1.262, -5.087, 4.364], [-2.519, -2.909, 4.362], [-0.002, -2.91, 4.366], [-3.778, -0.728, 4.364], [-1.26, -0.728, 4.362], [-3.78, -5.088, 4.362], [-1.259, -5.088, 5.904], [-0.0, -2.909, 5.907], [-3.775, -0.726, 5.904], [-2.517, -2.905, 5.902], [-3.778, -5.089, 5.902], [-1.259, -0.729, 5.902], [-3.776, -2.181, 6.416], [-2.515, -0.0, 6.418], [-2.518, -4.361, 6.412], [-0.001, -4.364, 6.418], [1.257, -6.543, 6.418], [-1.258, -2.18, 6.42], [-0.001, -4.359, 7.966], [-2.522, -4.36, 7.961], [-1.259, -6.541, 7.969], [-3.776, -2.185, 7.966], [1.261, -6.538, 7.968], [-1.259, -2.184, 7.972], [-1.265, -3.639, 8.447], [-2.518, -1.456, 8.447], [0.0, -5.813, 8.444], [0.002, -1.454, 8.441], [-2.516, -5.811, 8.445], [-3.777, -3.636, 8.45], [-1.263, -3.65, 9.564], [-2.513, -1.451, 9.568], [0.002, -5.801, 9.56], [-2.514, -5.799, 9.562], [-3.775, -3.652, 9.566], [-0.005, -1.451, 9.562], [-2.524, -5.834, 11.779], [-0.007, -5.834, 11.779], [-3.783, -3.656, 11.785], [-1.265, -3.656, 11.785], [-2.526, -1.457, 11.914], [-0.008, -1.457, 11.914], [-3.785, -5.084, 13.784], [-1.267, -5.084, 13.784], [-0.008, -2.898, 13.798], [-2.526, -2.898, 13.798], [-1.267, -0.737, 13.859], [-3.785, -0.737, 13.859], [-3.786, -6.538, 15.858], [-1.268, -6.538, 15.858], [-3.786, -2.194, 15.864], [-1.269, -2.194, 15.864], [-0.009, -4.377, 15.835], [-2.527, -4.377, 15.835], [-3.786, -3.66, 17.866], [-1.268, -3.66, 17.866], [-2.528, -5.842, 17.883], [-0.01, -5.842, 17.883], [-0.01, -1.481, 17.897], [-2.527, -1.481, 17.897], [-3.787, -0.763, 19.928], [-1.269, -0.763, 19.928], [-2.529, -2.949, 19.899], [-0.012, -2.949, 19.899], [-3.787, -5.144, 19.908], [-1.27, -5.144, 19.908]]}, "structure_relaxed_in_r2scan": {"lattice_angstrom": [[-5.035, 0.0, 0.0], [1.259, -6.541, 0.0], [-1.28, 0.679, 38.209]], "species": ["Ni", "Ni", "Ni", "Ni", "V", "V", "V", "V", "Ni", "Ni", "Ni", "Ni", "H", "H", "H", "H", "H", "H", "C", "C", "C", "C", "C", "C", "C", "C", "C", "C", "C", "C", "C", "C", "C", "C", "C", "C", "C", "C", "C", "C", "C", "C", "C", "C", "C", "C", "C", "C", "C", "C", "C", "C", "C", "C", "C", "C", "C", "C", "C", "C", "C", "C", "C", "C", "C", "C", "C", "C", "C", "C", "C", "C", "C", "C", "C", "C", "C", "C", "C", "C", "C", "C", "C", "C", "C", "C", "C", "C", "C", "C", "C", "C", "C", "C", "C", "C", "C", "C", "C", "C", "C", "C", "C", "C", "C", "C", "C", "C", "C", "C", "C", "C", "C", "C", "C", "C", "C", "C", "C", "C", "C", "C", "C", "C", "C", "C", "C", "C", "C", "C", "C", "C", "C", "C", "C", "C", "C", "C", "H", "H", "H", "H", "H", "H", "Ni", "Ni", "Ni", "Ni", "V", "V", "V", "V", "Ni", "Ni", "Ni", "Ni", "Ni", "Ni", "V", "V", "Ni", "Ni", "Ni", "Ni", "V", "V", "Ni", "Ni", "Ni", "Ni", "V", "V", "Ni", "Ni"], "cartesian_positions_angstrom": [[-1.252, -5.066, -16.137], [-3.77, -5.067, -16.137], [-2.513, -2.898, -16.058], [0.005, -2.899, -16.058], [-1.252, -0.721, -16.07], [-3.77, -0.721, -16.07], [-2.511, -4.35, -14.179], [0.007, -4.35, -14.179], [-3.779, -2.118, -14.048], [-1.261, -2.118, -14.048], [1.267, -6.541, -14.042], [-1.25, -6.541, -14.042], [-1.26, -2.181, -11.615], [-2.516, -4.36, -11.616], [-3.774, -2.179, -11.613], [-0.001, -4.358, -11.617], [-2.519, -0.004, -11.621], [0.0, -0.006, -11.614], [-1.26, -2.177, -10.508], [-3.777, -2.176, -10.506], [-1.26, -6.541, -10.514], [-0.0, -0.001, -10.507], [-2.518, -4.362, -10.504], [0.0, -4.359, -10.504], [-2.518, -5.816, -10.024], [-3.775, -3.63, -10.027], [-0.002, -5.815, -10.03], [-0.002, -1.453, -10.024], [-2.518, -1.45, -10.024], [-1.26, -3.631, -10.028], [0.001, -5.819, -8.479], [0.001, -1.455, -8.476], [-2.52, -5.812, -8.473], [-3.778, -3.635, -8.473], [-2.52, -1.454, -8.476], [-1.26, -3.636, -8.474], [-3.778, -0.725, -7.964], [-2.519, -2.908, -7.964], [-1.259, -0.731, -7.965], [-0.002, -2.908, -7.963], [-3.781, -5.089, -7.96], [-1.256, -5.09, -7.966], [-2.518, -2.906, -6.421], [-3.776, -0.726, -6.422], [-3.776, -5.088, -6.416], [-1.259, -0.732, -6.424], [0.002, -2.908, -6.42], [-1.262, -5.091, -6.422], [-0.003, -4.363, -5.911], [-2.516, -0.004, -5.908], [-2.517, -4.359, -5.906], [-3.776, -2.178, -5.908], [-1.258, -2.183, -5.907], [-5.037, -0.003, -5.911], [0.004, -4.36, -4.369], [-1.26, -6.544, -4.366], [-2.517, -4.358, -4.364], [-1.258, -2.183, -4.367], [-3.778, -2.178, -4.368], [-3.776, -6.542, -4.37], [-0.002, -1.454, -3.854], [-0.0, -5.815, -3.855], [-2.517, -1.458, -3.854], [-2.518, -5.814, -3.854], [-3.776, -3.629, -3.852], [-1.255, -3.635, -3.852], [0.0, -1.454, -2.313], [0.0, -5.814, -2.313], [-2.518, -1.454, -2.313], [-2.518, -5.814, -2.313], [-3.777, -3.634, -2.313], [-1.259, -3.634, -2.313], [-3.777, -0.727, -1.799], [-3.777, -5.088, -1.799], [-1.259, -0.727, -1.799], [-1.259, -5.088, -1.799], [-2.518, -2.907, -1.799], [0.0, -2.907, -1.799], [-3.777, -0.727, -0.257], [-3.777, -5.088, -0.257], [-1.259, -0.727, -0.257], [-1.259, -5.088, -0.257], [-2.518, -2.907, -0.257], [0.0, -2.907, -0.257], [-2.518, 0.0, 0.257], [-2.518, -4.361, 0.257], [0.0, 0.0, 0.257], [0.0, -4.361, 0.257], [-1.259, -2.18, 0.257], [-3.777, -2.18, 0.257], [-2.518, 0.0, 1.799], [-2.518, -4.361, 1.799], [0.0, 0.0, 1.799], [0.0, -4.361, 1.799], [-1.259, -2.18, 1.799], [-3.777, -2.18, 1.799], [0.0, -5.814, 2.313], [-1.259, -3.634, 2.313], [-2.518, -5.814, 2.313], [-3.777, -3.634, 2.313], [0.0, -1.454, 2.313], [-2.518, -1.454, 2.313], [-0.0, -5.813, 3.854], [-1.258, -3.634, 3.855], [-2.519, -5.816, 3.855], [-3.778, -3.633, 3.856], [-0.001, -1.453, 3.854], [-2.518, -1.456, 3.854], [-1.26, -5.089, 4.366], [-2.517, -2.908, 4.367], [-0.001, -2.905, 4.367], [-3.776, -0.729, 4.367], [-1.26, -0.726, 4.367], [-3.776, -5.088, 4.365], [-1.261, -5.088, 5.909], [0.001, -2.909, 5.908], [-3.778, -0.727, 5.909], [-2.52, -2.908, 5.909], [-3.776, -5.088, 5.907], [-1.26, -0.727, 5.91], [-3.778, -2.18, 6.421], [-2.519, -0.001, 6.419], [-2.52, -4.36, 6.422], [-0.0, -4.362, 6.418], [1.258, -6.542, 6.418], [-1.259, -2.182, 6.417], [-0.001, -4.358, 7.966], [-2.517, -4.361, 7.97], [-1.258, -6.545, 7.971], [-3.777, -2.181, 7.976], [1.257, -6.539, 7.97], [-1.26, -2.184, 7.971], [-1.26, -3.636, 8.455], [-2.517, -1.457, 8.455], [-0.003, -5.812, 8.448], [-0.003, -1.453, 8.448], [-2.517, -5.815, 8.447], [-3.777, -3.636, 8.452], [-1.264, -3.636, 9.565], [-2.518, -1.458, 9.57], [-0.005, -5.811, 9.557], [-2.517, -5.814, 9.556], [-3.775, -3.631, 9.561], [-0.0, -1.454, 9.562], [-2.528, -5.815, 11.93], [-0.011, -5.814, 11.93], [-3.776, -3.695, 11.936], [-1.259, -3.696, 11.936], [-2.526, -1.464, 12.068], [-0.009, -1.464, 12.068], [-3.786, -5.092, 13.956], [-1.268, -5.092, 13.956], [-0.007, -2.914, 13.944], [-2.525, -2.914, 13.944], [-1.268, -0.747, 14.023], [-3.786, -0.747, 14.023], [-3.789, -6.53, 16.015], [-1.271, -6.53, 16.015], [-3.786, -2.193, 16.011], [-1.268, -2.193, 16.011], [-0.006, -4.38, 16.003], [-2.524, -4.38, 16.003], [-3.791, -3.65, 18.03], [-1.274, -3.65, 18.03], [-2.53, -5.838, 18.046], [-0.012, -5.838, 18.046], [-0.009, -1.484, 18.06], [-2.527, -1.484, 18.06], [-3.794, -0.754, 20.089], [-1.276, -0.754, 20.089], [-2.533, -2.941, 20.081], [-0.015, -2.941, 20.081], [-3.788, -5.145, 20.076], [-1.27, -5.145, 20.076]]}}, {"contact_face": "(013)", "contact_strains_percent": [0.7, 0.6], "area_angstrom2": 32.9, "formula": "C120H12Ni28V14", "electron_barrier_eV": 4.3, "hole_barrier_eV": 0.99, "interface_energy_J_per_m2": 1.61, "k_mesh": [6, 4, 1], "largest_force_eV_per_angstrom": 0.171, "relaxation_settled": true, "thickest_mixed_layer_angstrom": 0.0, "contact_atoms": 42, "contact_atoms_over_3.6_angstrom_from_the_semiconductors": 32, "structure_from_the_learned_potential": {"lattice_angstrom": [[-5.035, 0.0, 0.0], [1.259, -6.541, 0.0], [2.502, -1.446, 37.806]], "species": ["Ni", "Ni", "Ni", "Ni", "V", "V", "V", "V", "Ni", "Ni", "Ni", "Ni", "H", "H", "H", "H", "H", "H", "C", "C", "C", "C", "C", "C", "C", "C", "C", "C", "C", "C", "C", "C", "C", "C", "C", "C", "C", "C", "C", "C", "C", "C", "C", "C", "C", "C", "C", "C", "C", "C", "C", "C", "C", "C", "C", "C", "C", "C", "C", "C", "C", "C", "C", "C", "C", "C", "C", "C", "C", "C", "C", "C", "C", "C", "C", "C", "C", "C", "C", "C", "C", "C", "C", "C", "C", "C", "C", "C", "C", "C", "C", "C", "C", "C", "C", "C", "C", "C", "C", "C", "C", "C", "C", "C", "C", "C", "C", "C", "C", "C", "C", "C", "C", "C", "C", "C", "C", "C", "C", "C", "C", "C", "C", "C", "C", "C", "C", "C", "C", "C", "C", "C", "C", "C", "C", "C", "C", "C", "H", "H", "H", "H", "H", "H", "Ni", "Ni", "Ni", "Ni", "V", "V", "V", "V", "Ni", "Ni", "Ni", "Ni", "Ni", "Ni", "V", "V", "Ni", "Ni", "Ni", "Ni", "V", "V", "Ni", "Ni", "Ni", "Ni", "V", "V", "Ni", "Ni"], "cartesian_positions_angstrom": [[-2.51, -5.811, -15.904], [0.008, -5.811, -15.904], [-2.509, -1.429, -15.844], [0.009, -1.429, -15.844], [-3.769, -3.614, -15.83], [-1.252, -3.614, -15.83], [1.264, -6.531, -13.961], [-1.254, -6.531, -13.96], [-1.251, -2.187, -13.83], [-3.769, -2.187, -13.829], [-2.512, -4.367, -13.825], [0.006, -4.368, -13.825], [1.269, -6.533, -11.623], [-1.26, -6.541, -11.62], [-1.261, -2.204, -11.624], [-3.782, -2.188, -11.622], [0.002, -4.353, -11.622], [-2.521, -4.339, -11.617], [-1.26, -2.184, -10.508], [1.262, -6.542, -10.502], [-3.773, -2.181, -10.506], [-0.001, -4.36, -10.506], [-1.26, -6.541, -10.499], [-2.516, -4.357, -10.502], [-2.514, -1.454, -10.025], [-2.517, -5.811, -10.026], [-0.001, -1.459, -10.025], [0.0, -5.816, -10.022], [-3.778, -3.634, -10.018], [-1.258, -3.633, -10.018], [-2.517, -1.452, -8.476], [-2.519, -5.812, -8.475], [0.002, -1.453, -8.475], [-1.26, -3.634, -8.471], [0.001, -5.816, -8.47], [-3.778, -3.632, -8.471], [-3.775, -0.725, -7.957], [-1.257, -0.73, -7.96], [-1.259, -5.089, -7.96], [-3.777, -5.085, -7.959], [-2.519, -2.906, -7.958], [-0.001, -2.906, -7.962], [-1.258, -0.731, -6.419], [-3.775, -0.727, -6.416], [-2.52, -2.904, -6.417], [-1.259, -5.092, -6.418], [-3.776, -5.087, -6.419], [0.001, -2.906, -6.421], [-3.777, -2.178, -5.904], [-0.001, -4.361, -5.905], [-2.516, -4.359, -5.908], [-3.776, -6.541, -5.907], [-2.515, -0.004, -5.904], [-1.259, -2.183, -5.902], [-0.001, -4.355, -4.363], [-3.775, -2.18, -4.364], [-2.516, 0.005, -4.364], [-1.259, -2.176, -4.363], [-2.517, -4.357, -4.364], [-3.775, -6.538, -4.365], [0.002, -1.452, -3.853], [0.001, -5.809, -3.853], [-2.518, -1.45, -3.853], [-2.517, -5.812, -3.851], [-3.777, -3.632, -3.848], [-1.258, -3.627, -3.85], [0.0, -1.454, -2.313], [0.0, -5.814, -2.313], [-2.518, -1.454, -2.313], [-2.518, -5.814, -2.313], [-3.777, -3.634, -2.313], [-1.259, -3.634, -2.313], [-3.777, -0.727, -1.799], [-3.777, -5.088, -1.799], [-1.259, -0.727, -1.799], [-1.259, -5.088, -1.799], [-2.518, -2.907, -1.799], [0.0, -2.907, -1.799], [-3.777, -0.727, -0.257], [-3.777, -5.088, -0.257], [-1.259, -0.727, -0.257], [-1.259, -5.088, -0.257], [-2.518, -2.907, -0.257], [0.0, -2.907, -0.257], [-2.518, 0.0, 0.257], [-2.518, -4.361, 0.257], [0.0, 0.0, 0.257], [0.0, -4.361, 0.257], [-1.259, -2.18, 0.257], [-3.777, -2.18, 0.257], [-2.518, 0.0, 1.799], [-2.518, -4.361, 1.799], [0.0, 0.0, 1.799], [0.0, -4.361, 1.799], [-1.259, -2.18, 1.799], [-3.777, -2.18, 1.799], [0.0, -5.814, 2.313], [-1.259, -3.634, 2.313], [-2.518, -5.814, 2.313], [-3.777, -3.634, 2.313], [0.0, -1.454, 2.313], [-2.518, -1.454, 2.313], [0.002, -5.811, 3.855], [-1.257, -3.633, 3.849], [-2.52, -5.812, 3.854], [-3.779, -3.63, 3.852], [0.0, -1.452, 3.852], [-2.518, -1.451, 3.851], [-2.515, -2.907, 4.366], [-1.258, -0.726, 4.372], [-0.003, -2.905, 4.365], [-1.261, -5.085, 4.364], [-3.775, -5.083, 4.366], [-3.777, -0.725, 4.367], [-2.515, -2.905, 5.911], [-1.26, -5.084, 5.907], [-0.004, -2.906, 5.907], [-3.774, -0.722, 5.91], [-3.778, -5.084, 5.907], [-1.259, -0.718, 5.915], [-1.258, -2.173, 6.423], [-0.001, -4.36, 6.424], [-3.778, -2.18, 6.417], [-1.26, -6.535, 6.422], [-3.774, -6.536, 6.42], [-2.519, -4.359, 6.422], [-1.26, -2.172, 7.972], [-1.258, -6.539, 7.967], [-3.774, -2.174, 7.967], [0.002, -4.356, 7.976], [-3.778, -6.541, 7.967], [-2.516, -4.357, 7.974], [-2.518, -1.448, 8.448], [0.002, -1.453, 8.45], [-0.001, -5.812, 8.444], [-1.257, -3.626, 8.449], [-3.774, -3.626, 8.45], [-2.518, -5.813, 8.443], [-2.523, -1.434, 9.564], [0.001, -1.444, 9.565], [-0.0, -5.818, 9.56], [-2.518, -5.821, 9.558], [-1.255, -3.629, 9.569], [-3.773, -3.633, 9.57], [-2.527, -5.809, 11.774], [-0.009, -5.809, 11.774], [-2.527, -1.446, 11.783], [-0.009, -1.446, 11.782], [-3.786, -3.647, 11.911], [-1.268, -3.647, 11.911], [-2.527, -0.022, 13.779], [-0.009, -0.022, 13.779], [-1.268, -2.206, 13.795], [-3.786, -2.206, 13.795], [-0.009, -4.367, 13.856], [-2.527, -4.367, 13.856], [-3.786, -5.11, 15.853], [-1.268, -5.11, 15.853], [-0.01, -2.915, 15.86], [-2.528, -2.915, 15.86], [-3.786, -0.73, 15.832], [-1.268, -0.73, 15.832], [-0.009, -1.451, 17.862], [-2.527, -1.451, 17.862], [-0.009, -5.812, 17.878], [-2.527, -5.812, 17.878], [-3.785, -3.63, 17.894], [-1.267, -3.63, 17.894], [-0.009, -4.351, 19.924], [-2.526, -4.351, 19.924], [-1.268, -2.168, 19.896], [-3.786, -2.168, 19.896], [-0.008, 0.029, 19.904], [-2.526, 0.029, 19.904]]}, "structure_relaxed_in_r2scan": {"lattice_angstrom": [[-5.035, 0.0, 0.0], [1.259, -6.541, 0.0], [2.512, -1.455, 38.128]], "species": ["Ni", "Ni", "Ni", "Ni", "V", "V", "V", "V", "Ni", "Ni", "Ni", "Ni", "H", "H", "H", "H", "H", "H", "C", "C", "C", "C", "C", "C", "C", "C", "C", "C", "C", "C", "C", "C", "C", "C", "C", "C", "C", "C", "C", "C", "C", "C", "C", "C", "C", "C", "C", "C", "C", "C", "C", "C", "C", "C", "C", "C", "C", "C", "C", "C", "C", "C", "C", "C", "C", "C", "C", "C", "C", "C", "C", "C", "C", "C", "C", "C", "C", "C", "C", "C", "C", "C", "C", "C", "C", "C", "C", "C", "C", "C", "C", "C", "C", "C", "C", "C", "C", "C", "C", "C", "C", "C", "C", "C", "C", "C", "C", "C", "C", "C", "C", "C", "C", "C", "C", "C", "C", "C", "C", "C", "C", "C", "C", "C", "C", "C", "C", "C", "C", "C", "C", "C", "C", "C", "C", "C", "C", "C", "H", "H", "H", "H", "H", "H", "Ni", "Ni", "Ni", "Ni", "V", "V", "V", "V", "Ni", "Ni", "Ni", "Ni", "Ni", "Ni", "V", "V", "Ni", "Ni", "Ni", "Ni", "V", "V", "Ni", "Ni", "Ni", "Ni", "V", "V", "Ni", "Ni"], "cartesian_positions_angstrom": [[-2.516, -5.808, -16.101], [0.002, -5.808, -16.101], [-2.514, -1.435, -16.02], [0.004, -1.435, -16.02], [-3.774, -3.612, -16.032], [-1.256, -3.612, -16.032], [1.262, -6.524, -14.144], [-1.256, -6.524, -14.144], [-1.248, -2.218, -14.011], [-3.766, -2.218, -14.011], [-2.517, -4.334, -14.004], [0.001, -4.334, -14.004], [1.263, -6.536, -11.62], [-1.259, -6.544, -11.62], [-1.259, -2.19, -11.62], [-3.78, -2.182, -11.619], [0.003, -4.357, -11.618], [-2.518, -4.355, -11.618], [-1.258, -2.183, -10.511], [1.26, -6.539, -10.506], [-3.777, -2.179, -10.511], [0.002, -4.358, -10.509], [-1.259, -6.543, -10.506], [-2.517, -4.359, -10.509], [-2.516, -1.456, -10.029], [-2.516, -5.812, -10.029], [-0.002, -1.454, -10.027], [-0.001, -5.813, -10.028], [-3.775, -3.632, -10.025], [-1.258, -3.634, -10.024], [-2.516, -1.451, -8.478], [-2.517, -5.813, -8.476], [0.001, -1.453, -8.476], [-1.259, -3.63, -8.474], [0.0, -5.813, -8.474], [-3.777, -3.632, -8.475], [-3.776, -0.725, -7.963], [-1.258, -0.725, -7.963], [-1.259, -5.085, -7.965], [-3.776, -5.085, -7.964], [-2.519, -2.905, -7.965], [0.001, -2.906, -7.963], [-1.258, -0.724, -6.421], [-3.776, -0.725, -6.42], [-2.517, -2.906, -6.424], [-1.259, -5.086, -6.423], [-3.776, -5.087, -6.421], [-0.001, -2.904, -6.422], [-3.776, -2.18, -5.91], [-0.0, -4.359, -5.91], [-2.517, -4.36, -5.909], [-3.776, -6.539, -5.906], [-2.518, 0.002, -5.908], [-1.26, -2.179, -5.907], [0.002, -4.36, -4.369], [-3.777, -2.179, -4.369], [-2.519, -0.0, -4.367], [-1.258, -2.182, -4.366], [-2.519, -4.36, -4.368], [-3.777, -6.539, -4.365], [-0.001, -1.452, -3.854], [-0.002, -5.814, -3.855], [-2.517, -1.454, -3.855], [-2.517, -5.814, -3.854], [-3.777, -3.632, -3.853], [-1.258, -3.635, -3.854], [0.0, -1.454, -2.313], [0.0, -5.814, -2.313], [-2.518, -1.454, -2.313], [-2.518, -5.814, -2.313], [-3.777, -3.634, -2.313], [-1.259, -3.634, -2.313], [-3.777, -0.727, -1.799], [-3.777, -5.088, -1.799], [-1.259, -0.727, -1.799], [-1.259, -5.088, -1.799], [-2.518, -2.907, -1.799], [0.0, -2.907, -1.799], [-3.777, -0.727, -0.257], [-3.777, -5.088, -0.257], [-1.259, -0.727, -0.257], [-1.259, -5.088, -0.257], [-2.518, -2.907, -0.257], [0.0, -2.907, -0.257], [-2.518, 0.0, 0.257], [-2.518, -4.361, 0.257], [0.0, 0.0, 0.257], [0.0, -4.361, 0.257], [-1.259, -2.18, 0.257], [-3.777, -2.18, 0.257], [-2.518, 0.0, 1.799], [-2.518, -4.361, 1.799], [0.0, 0.0, 1.799], [0.0, -4.361, 1.799], [-1.259, -2.18, 1.799], [-3.777, -2.18, 1.799], [0.0, -5.814, 2.313], [-1.259, -3.634, 2.313], [-2.518, -5.814, 2.313], [-3.777, -3.634, 2.313], [0.0, -1.454, 2.313], [-2.518, -1.454, 2.313], [-0.002, -5.816, 3.856], [-1.261, -3.635, 3.855], [-2.519, -5.812, 3.856], [-3.776, -3.634, 3.855], [0.002, -1.454, 3.854], [-2.519, -1.453, 3.854], [-2.518, -2.906, 4.37], [-1.258, -0.729, 4.366], [-0.001, -2.908, 4.365], [-1.26, -5.087, 4.37], [-3.779, -5.087, 4.367], [-3.776, -0.725, 4.368], [-2.518, -2.908, 5.914], [-1.26, -5.088, 5.914], [-0.001, -2.908, 5.908], [-3.776, -0.725, 5.911], [-3.778, -5.088, 5.909], [-1.259, -0.729, 5.909], [-1.258, -2.182, 6.422], [-0.001, -4.36, 6.422], [-3.779, -2.18, 6.42], [-1.257, -6.542, 6.422], [-3.778, -6.541, 6.42], [-2.52, -4.362, 6.422], [-1.26, -2.181, 7.974], [-1.262, -6.541, 7.973], [-3.775, -2.178, 7.973], [0.001, -4.366, 7.976], [-3.775, -6.544, 7.971], [-2.517, -4.359, 7.976], [-2.517, -1.452, 8.455], [-0.001, -1.456, 8.455], [0.0, -5.82, 8.453], [-1.256, -3.635, 8.452], [-3.778, -3.633, 8.45], [-2.519, -5.812, 8.454], [-2.517, -1.446, 9.566], [-0.002, -1.45, 9.567], [-0.0, -5.824, 9.565], [-2.519, -5.817, 9.565], [-1.254, -3.635, 9.569], [-3.778, -3.635, 9.567], [-2.524, -5.838, 11.89], [-0.006, -5.838, 11.89], [-2.535, -1.414, 11.898], [-0.018, -1.414, 11.898], [-3.785, -3.649, 12.03], [-1.267, -3.649, 12.03], [-2.526, -0.02, 13.916], [-0.008, -0.02, 13.916], [-1.269, -2.196, 13.904], [-3.786, -2.196, 13.904], [-0.008, -4.364, 13.983], [-2.526, -4.364, 13.983], [-3.782, -5.122, 15.974], [-1.265, -5.122, 15.974], [-0.009, -2.916, 15.969], [-2.527, -2.916, 15.969], [-3.788, -0.729, 15.962], [-1.271, -0.729, 15.962], [-0.004, -1.46, 17.988], [-2.522, -1.46, 17.988], [-0.007, -5.813, 18.003], [-2.524, -5.813, 18.003], [-3.786, -3.625, 18.018], [-1.268, -3.625, 18.018], [-0.001, -4.356, 20.046], [-2.519, -4.356, 20.046], [-1.263, -2.169, 20.039], [-3.78, -2.17, 20.039], [-0.008, 0.035, 20.033], [-2.525, 0.035, 20.033]]}}], "run_times": ["structure search with the learned potential PET-MAD, 8 runs (144 to 248 atoms): 1,072 to 1,527 s each on 16 vCPUs (AMD EPYC).", "r²SCAN relaxation in our DFT code, 4 runs (174 atoms): 258 to 762 s each on 16 vCPUs (Intel Xeon).", "r²SCAN single point in our DFT code, 4 runs (174 atoms): 498 to 835 s each on 16 vCPUs (Intel Xeon)."]}